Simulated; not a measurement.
{"formula": "C18H16N2O2", "space_group": "P-1", "property": "relaxed structure and formation energy", "method": {"name": "r²SCAN+rVV10", "program": "dft", "known_error": "On molecular and organic crystals with hydrogen in our tests, none with a Hubbard U, it put 14 formation energies 0.1 eV per atom below their measured enthalpies, and made volumes 5% too small, on average. Its competing phases and elements may have used any of our builds. Put on one zero, their energies agreed within 0.13 meV per atom in nine of ten, but about one magnetic run in fifty ended in another state."}, "notes": ["The hull is built from a list of measured and predicted phases of these elements, in the same method. Most of those were relaxed by a learned potential and then loosely by DFT, which in a few left the potential's cell as it was.", "The formation energy leaves out zero-point energy, which matters with so much hydrogen.", "The cohesive energy is relative to free atoms, and not to free molecules.", "An organic compound can lie far above the hull and still keep, since its bonds change only over high barriers.", "The groups are judged by their atoms' distances, and leave out bonds to metals.", "A label such as C1 counts that element's sites, in the structure's order.", "The formation energy is relative to graphite, H₂ molecules, O₂ molecules and N₂ molecules.", "Our list of phases has no other structure of this formula, so none was compared.", "In a crystal of molecules, the gap in r²SCAN+rVV10 was typically 35 to 45% narrower than by G₀W₀ in our tests."], "values": {"formation_energy_eV_per_atom": -0.101, "energy_above_hull_meV_per_atom": 199, "cohesive_energy_eV_per_atom": 5.14, "band_gap_eV": 2.15, "gap_is_direct": false, "least_direct_gap_eV": 2.18, "density_g_per_cm3": 1.4, "volume_Å3_per_atom": 9.15, "magnetic_order": "none", "covalent_groups_of_non_metals_per_formula_unit": {"C6H6O2": 1, "C12H10N2": 1}, "dimensions_of_bonding": 0, "is_polar": false, "nearest_neighbours_Å": {"H–O": 1.0, "C–H": 1.08, "C–N": 1.33, "C–O": 1.35}, "neighbours": {"C1, C2, C3, C5, C6, C8, C9, C11, C13, C16, C17 and C18": "1 H at 1.08 to 1.09 Å and 2 C at 1.34 to 1.45 Å (C–C–C 118 to 126°)", "C4 and C7": "1 O at 1.35 Å and 2 C at 1.40 Å", "C10 and C14": "1 N at 1.35 Å and 2 C at 1.40 to 1.45 Å", "C12 and C15": "1 H at 1.08 to 1.09 Å, 1 N at 1.33 Å and 1 C at 1.39 Å (N–C–C 123 to 124°)", "H1, H2, H3, H4, H5, H6, H7, H8, H10, H11, H12, H14, H15 and H16": "1 C at 1.08 to 1.09 Å", "H9 and H13": "1 O at 1.00 to 1.01 Å, facing 1 N at 1.70 to 1.73 Å (O–H···N 172 to 176°)", "O1 and O2": "1 H at 1.00 to 1.01 Å and 1 C at 1.35 Å", "N1 and N2": "2 C at 1.33 to 1.35 Å (119° apart)"}, "lowest_mixture_of_other_formulas": [{"formula": "C", "share_of_atoms": 0.434}, {"formula": "NH3·H2O", "space_group": "Pbca", "share_of_atoms": 0.368, "formation_energy_eV_per_atom": -0.675}, {"formula": "CH4", "space_group": "I-43m", "share_of_atoms": 0.197, "formation_energy_eV_per_atom": -0.258, "structure_is_from": "the Materials Project"}], "energy_above_that_mixture_meV_per_atom": 199}, "structure": {"cell": {"a": 7.333, "b": 9.826, "c": 10.404, "alpha": 79.22, "beta": 74.16, "gamma": 76.55}, "sites": [["C", "2i", 0.0226, 0.154, 0.1598], ["C", "2i", 0.0503, 0.1519, 0.4206], ["C", "2i", 0.1312, 0.8258, 0.6054], ["C", "2i", 0.145, 0.8245, 0.7369], ["C", "2i", 0.1594, 0.6331, 0.302], ["C", "2i", 0.1695, 0.5348, 0.2193], ["C", "2i", 0.2036, 0.1348, 0.1875], ["C", "2i", 0.2066, 0.7633, 0.2433], ["C", "2i", 0.2184, 0.1331, 0.319], ["C", "2i", 0.2281, 0.5683, 0.0791], ["C", "2i", 0.2392, 0.4636, 0.9943], ["C", "2i", 0.2632, 0.7887, 0.1035], ["C", "2i", 0.3022, 0.4753, 0.8594], ["C", "2i", 0.3154, 0.3652, 0.7799], ["C", "2i", 0.3208, 0.1323, 0.7672], ["C", "2i", 0.3431, 0.3975, 0.6397], ["C", "2i", 0.3492, 0.1562, 0.6278], ["C", "2i", 0.3599, 0.2923, 0.5628], ["H", "2i", 0.0132, 0.1532, 0.0578], ["H", "2i", 0.061, 0.1486, 0.5229], ["H", "2i", 0.1141, 0.6092, 0.4108], ["H", "2i", 0.1327, 0.432, 0.2608], ["H", "2i", 0.2013, 0.8447, 0.3024], ["H", "2i", 0.1901, 0.3683, 0.0484], ["H", "2i", 0.2618, 0.8116, 0.5255], ["H", "2i", 0.3028, 0.8888, 0.0542], ["H", "2i", 0.3151, 0.7662, 0.8585], ["H", "2i", 0.3156, 0.0267, 0.8203], ["H", "2i", 0.3473, 0.571, 0.8026], ["H", "2i", 0.3604, 0.1197, 0.3371], ["H", "2i", 0.3389, 0.158, -0.0007], ["H", "2i", 0.3497, 0.5055, 0.5938], ["H", "2i", 0.3623, 0.0693, 0.5733], ["H", "2i", 0.3827, 0.3149, 0.454], ["O", "2i", 0.3229, 0.8037, 0.7602], ["O", "2i", 0.3677, 0.117, 0.0892], ["N", "2i", 0.2749, 0.6949, 0.0231], ["N", "2i", 0.3042, 0.2328, 0.8419]], "relaxed_in": "r²SCAN+rVV10", "before_relaxation": {"source": "a measured one from the Crystallography Open Database", "space_group": "P-1", "cell": {"a": 7.483, "b": 10.019, "c": 10.599, "alpha": 79.81, "beta": 73.15, "gamma": 77.69}, "sites": [["C", "2i", 0.0196, 0.1544, 0.1639], ["C", "2i", 0.0458, 0.1527, 0.4186], ["C", "2i", 0.1302, 0.8234, 0.606], ["C", "2i", 0.1453, 0.8218, 0.7333], ["C", "2i", 0.1677, 0.6289, 0.2931], ["C", "2i", 0.1788, 0.5309, 0.213], ["C", "2i", 0.194, 0.1324, 0.1894], ["C", "2i", 0.2087, 0.7568, 0.235], ["C", "2i", 0.2111, 0.1317, 0.3166], ["C", "2i", 0.2322, 0.563, 0.0751], ["C", "2i", 0.2457, 0.4578, 0.9915], ["C", "2i", 0.2612, 0.7808, 0.097], ["C", "2i", 0.299, 0.4683, 0.8603], ["C", "2i", 0.314, 0.3596, 0.7805], ["C", "2i", 0.3226, 0.1315, 0.766], ["C", "2i", 0.3399, 0.3897, 0.6433], ["C", "2i", 0.3491, 0.1548, 0.6298], ["C", "2i", 0.358, 0.2865, 0.5679], ["H", "2i", 0.0109, 0.1534, 0.0764], ["H", "2i", 0.0543, 0.1506, 0.5067], ["H", "2i", 0.1322, 0.6082, 0.387], ["H", "2i", 0.1502, 0.4423, 0.2515], ["H", "2i", 0.2013, 0.8265, 0.2875], ["H", "2i", 0.2123, 0.3722, 0.0366], ["H", "2i", 0.2415, 0.8081, 0.5353], ["H", "2i", 0.2903, 0.8689, 0.0567], ["H", "2i", 0.3149, 0.7764, 0.8344], ["H", "2i", 0.3158, 0.0403, 0.8088], ["H", "2i", 0.3303, 0.5539, 0.8139], ["H", "2i", 0.3322, 0.1174, 0.3335], ["H", "2i", 0.3348, 0.1289, 0.0163], ["H", "2i", 0.345, 0.4815, 0.6019], ["H", "2i", 0.3609, 0.0816, 0.5804], ["H", "2i", 0.3765, 0.3062, 0.4745], ["O", "2i", 0.3223, 0.7995, 0.7532], ["O", "2i", 0.3593, 0.1108, 0.0906], ["N", "2i", 0.2733, 0.6878, 0.0178], ["N", "2i", 0.3059, 0.2299, 0.841]]}}, "measured": ["Measured at 173 K: a = 7.483 Å, b = 10.019 Å, c = 10.599 Å, α = 79.81°, β = 73.15° and γ = 77.69° (Journal of the American Chemical Society, 2000; COD 4116123). The relaxed volume is 5.7% smaller. In the measured cell, the relaxed fractional coordinates put every atom but H within 0.12 Å of its measured place, and every H within 0.32 Å. A measured place of H is often rough, above all where it was found with X-rays, which hardly see H and put it too near the atom that it is bonded to."], "notes_on_the_results": {"notes": ["DFT reaches this structure both by itself and after a learned potential has taken the relaxation's first steps. No distortion of lower symmetry was looked for, except any that an order of spins or orbitals brings, so the crystal may be unstable against one.", "Its volume ends 6% smaller than in the measured structure from which it began. The calculation leaves out thermal and zero-point expansion.", "The strongest bonds, judged by their lengths, form separate C₁₂H₁₀N₂ and C₆H₆O₂ groups, and the shortest contact between those is H–N at 1.70 Å. Between atoms other than H it is O–N at 2.70 Å.", "No moments survive from a start with parallel spins.", "The band gap is indirect, from a point near k = (0.37, 0.17, −0.26) to Γ. The least direct gap lies at the zone-boundary point k = (0, 0, 0.5). Here k is in the reciprocal axes of the conventional cell."]}, "run_times": {"relaxation_and_ground_state": ["The learned potential PET-MAD, first guess at the structure, which DFT may not use (76 atoms): 73 s on 4 vCPUs (AMD EPYC).", "r²SCAN+rVV10 single point, 2 runs (76 atoms, 12 k-points, spin-polarised): 12 to 15 s each on 16 vCPUs (AMD EPYC).", "r²SCAN+rVV10 relaxation, 5 runs (76 atoms): from 13 s (18 k-points, 2 steps) to 36 s (12 k-points, 13 steps) on 16 vCPUs (AMD EPYC), summing to 2.2 min.", "r²SCAN+rVV10 single point with band energies, 2 runs (76 atoms, 18 k-points): 22 s (bands at 45 k-points) and 41 s (bands at 95 k-points) on 16 vCPUs (AMD EPYC).", "Together these used 64 vCPU-minutes."]}}